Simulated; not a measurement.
{"formula": "Mn2GaSe4", "space_group": "Fd-3m", "property": "magnetic ground state among collinear orders", "method": {"name": "r²SCAN", "program": "dft", "known_error": "On metals of V to Ni other than oxides and halides in our tests, it told rightly whether a magnet has a net moment or is an antiferromagnet in 82 of 96, made strong magnets' net moments 14% too large on average, and gave moments to 13 of 22 that have no magnetic order. Its competing phases and elements may have used any of our builds. Put on one zero, their energies agreed within 0.13 meV per atom in nine of ten, but about one magnetic run in fifty ended in another state."}, "notes": ["The moments are spins alone, and a site's is that within a sphere whose radius is about 0.4 of its atom's shortest bond.", "The polarisation is averaged over about 0.1 eV.", "Moments that are too large can reverse the polarisation's sign, as they do in iron.", "In our tests r²SCAN made most magnetic metals' net moments too large, a few by over half. A weak moment can be several times too large, and even a large one may not be real.", "Without a U, r²SCAN can turn an insulating sulfide or selenide with moments into a metal, as r²SCAN did GaV₄S₈ in our tests, though most such metals had no gap in HSE06 either."], "caution": "Some of these results are doubtful; see the notes after them.", "values": {"magnetic_order": "ferromagnetic", "kind_of_order_is_decided_in_this_method": true, "net_moment_μB_per_formula_unit": 8.96, "magnetisation_T": 0.67, "site_moments_μB": {"Mn": 4.19, "Ga": 0.06}, "spin_polarisation_at_fermi_level_percent": 91, "list_of_orders": [{"order": "parallel spins", "energy_meV_per_magnetic_atom": 0}, {"order": "spins opposed in 1/4 of the Mn–Mn pairs at 3.80 Å and half at 6.59 Å", "energy_meV_per_magnetic_atom": 34}, {"order": "spins opposed in 1/3 of the Mn–Mn pairs at 3.80 Å and 2/3 at 6.59 Å", "energy_meV_per_magnetic_atom": 54}, {"order": "spins opposed in 2/3 of the Mn–Mn pairs at 3.80 Å and 2/3 at 6.59 Å", "energy_meV_per_magnetic_atom": 56}]}, "structure": {"origin_choice": 2, "cell": {"a": 10.759}, "sites": [["Mn", "16c", 0, 0, 0], ["Ga", "8b", 0.375, 0.375, 0.375], ["Se", "32e", 0.2439, 0.2439, 0.2439]], "relaxed_in": "r²SCAN", "starting_structure": "a calculated one from the Alexandria database"}, "ground_state": {"method": "r²SCAN", "program": "dft", "energy_above_hull_meV_per_atom": 35}, "notes_on_the_results": {"notes": ["By their coarse meshes of k-points, the list's energies can be several meV off.", "This is the lowest state found from five collinear starts. The list's distances and energies, per Mn, are from rougher runs with fewer k-points, on the structure relaxed from parallel spins. With the two compared states relaxed and with the full k-points, the best other state lies 33 meV per Mn higher. The list leaves out further states, from +87 up."]}}